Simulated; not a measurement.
{"formula": "C22H16Cl2CuN8O8", "space_group": "P-1", "property": "relaxed structure and formation energy", "method": {"name": "r²SCAN+rVV10", "program": "dft", "known_error": "On molecular and organic crystals with hydrogen in our tests, none with a Hubbard U, it put 14 formation energies 0.1 eV per atom below their measured enthalpies, and made volumes 5% too small, on average. Its competing phases and elements may have used any of our builds. Put on one zero, their energies agreed within 0.13 meV per atom in nine of ten, but about one magnetic run in fifty ended in another state."}, "notes": ["The hull is built from a list of measured and predicted phases of these elements, in the same method. Most of those were relaxed by a learned potential and then loosely by DFT, which in a few left the potential's cell as it was.", "In our tests the cohesive energies of 22 transition metals missed by 0.4 eV per atom on average, and a compound carries its elements' errors in proportion.", "The formation energy leaves out zero-point energy, which matters with so much hydrogen.", "The cohesive energy is relative to free atoms, and not to free molecules.", "An organic compound can lie far above the hull and still keep, since its bonds change only over high barriers.", "The groups are judged by their atoms' distances, and leave out bonds to metals.", "A label such as C1 counts that element's sites, in the structure's order.", "The formation energy is relative to fcc Cu, graphite, O₂ molecules, N₂ molecules, H₂ molecules and Cl₂ molecules.", "Our list of phases has no other structure of this formula, so none was compared.", "r²SCAN binds monovalent Cu in oxides too weakly against divalent Cu and the metal, by about 0.1 eV for each Cu atom in our test against measurement. So it makes Cu₂O unstable against CuO and Cu, though the real one is stable.", "Without a U, the gap in r²SCAN+rVV10 of a compound with moments on an open d shell can be several times too narrow.", "r²SCAN+rVV10 can choose the wrong magnetic order, or give one to a crystal that really has none."], "caution": "Some of these results are doubtful; see the notes after them.", "structure": {"cell": {"a": 7.329, "b": 8.921, "c": 9.683, "alpha": 93.07, "beta": 108.46, "gamma": 103.46}, "sites": [["Cu", "1a", 0, 0, 0], ["C", "2i", 0.049, 0.8092, 0.2329], ["C", "2i", 0.1354, 0.7431, 0.3551], ["C", "2i", 0.1615, 0.219, 0.8459], ["C", "2i", 0.2877, 0.5202, 0.1269], ["C", "2i", 0.3174, 0.6252, 0.0334], ["C", "2i", 0.3584, 0.4208, 0.7373], ["C", "2i", 0.3416, 0.7829, 0.4166], ["C", "2i", 0.3585, 0.9488, 0.2332], ["C", "2i", 0.4551, 0.8859, 0.3548], ["C", "2i", 0.4513, 0.4975, 0.2417], ["C", "2i", 0.4866, 0.2905, 0.9453], ["O", "2i", 0.0061, 0.2124, 0.1686], ["O", "2i", 0.032, 0.633, 0.642], ["O", "2i", 0.145, 0.9085, 0.6683], ["O", "2i", 0.2013, 0.2157, 0.4169], ["N", "2i", 0.1603, 0.9116, 0.1731], ["N", "2i", 0.221, 0.1437, 0.9594], ["N", "2i", 0.3276, 0.3149, 0.8313], ["N", "2i", 0.4191, 0.1852, 0.0218], ["H", "2i", 0.0471, 0.6632, 0.4036], ["H", "2i", 0.1396, 0.4517, 0.1149], ["H", "2i", 0.1987, 0.6486, 0.9444], ["H", "2i", 0.2301, 0.4351, 0.6518], ["H", "2i", 0.3839, 0.0805, 0.6001], ["H", "2i", 0.4129, 0.7344, 0.5132], ["H", "2i", 0.4413, 0.0313, 0.1822], ["H", "2i", 0.4249, 0.4131, 0.3142], ["Cl", "2i", 0.007, 0.2206, 0.3204]], "relaxed_in": "r²SCAN+rVV10", "before_relaxation": {"source": "a measured one from the Crystallography Open Database", "space_group": "P-1", "cell": {"a": 7.38, "b": 9.068, "c": 9.782, "alpha": 92.54, "beta": 108.65, "gamma": 103.41}, "sites": [["Cu", "1a", 0, 0, 0], ["C", "2i", 0.0553, 0.8094, 0.2327], ["C", "2i", 0.143, 0.7435, 0.3531], ["C", "2i", 0.1567, 0.2189, 0.8456], ["C", "2i", 0.2994, 0.5198, 0.1309], ["C", "2i", 0.3244, 0.6236, 0.0376], ["C", "2i", 0.3483, 0.421, 0.7351], ["C", "2i", 0.3483, 0.7844, 0.413], ["C", "2i", 0.3613, 0.9492, 0.2318], ["C", "2i", 0.4592, 0.8873, 0.3522], ["C", "2i", 0.4653, 0.4984, 0.2449], ["C", "2i", 0.4802, 0.2911, 0.9424], ["O", "2i", 0.0007, 0.2105, 0.1667], ["O", "2i", 0.0331, 0.6394, 0.646], ["O", "2i", 0.1342, 0.9079, 0.6662], ["O", "2i", 0.2007, 0.2181, 0.4084], ["N", "2i", 0.1636, 0.9127, 0.1719], ["N", "2i", 0.2166, 0.1441, 0.958], ["N", "2i", 0.3198, 0.3144, 0.8299], ["N", "2i", 0.417, 0.1866, 0.0196], ["H", "2i", 0.0649, 0.6724, 0.3937], ["H", "2i", 0.1699, 0.461, 0.12], ["H", "2i", 0.2144, 0.6383, 0.9616], ["H", "2i", 0.2393, 0.4363, 0.6586], ["H", "2i", 0.4002, 0.0848, 0.6081], ["H", "2i", 0.4124, 0.7413, 0.496], ["H", "2i", 0.4377, 0.0205, 0.1902], ["H", "2i", 0.4437, 0.4252, 0.3085], ["Cl", "2i", 0.0069, 0.2195, 0.317]]}}, "values": {"formation_energy_eV_per_atom": -0.006, "energy_above_hull_meV_per_atom": 538, "cohesive_energy_eV_per_atom": 4.83, "band_gap_eV": 1.85, "gap_is_direct": false, "least_direct_gap_eV": 1.88, "density_g_per_cm3": 1.88, "volume_Å3_per_atom": 10.15, "magnetic_order": "ferromagnetic", "kind_of_order_is_decided_in_this_method": false, "net_moment_μB_per_formula_unit": 1.0, "covalent_groups_of_non_metals_per_formula_unit": {"C11H8N4": 2, "ClO4": 2}, "dimensions_of_bonding": 0, "is_polar": false, "nearest_neighbours_Å": {"C–H": 1.08, "C–N": 1.33, "O–Cl": 1.44, "Cu–N": 1.98}, "neighbours": {"Cu": "4 N (2 at 1.98 and 2 at 2.03 Å) and 2 O at 2.42 Å [CuN₄O₂ octahedron, uneven bonds, angles 80 to 100°]", "C1": "1 N at 1.36 Å and 2 C at 1.39 and 1.44 Å", "C2, C4, C5, C7, C9 and C10": "1 H at 1.08 Å and 2 C at 1.36 to 1.42 Å (C–C–C 118 to 121°)", "C3 and C11": "2 N at 1.33 to 1.40 Å and 1 C at 1.40 to 1.44 Å", "C6 and C8": "1 H at 1.08 Å, 1 C at 1.36 to 1.39 Å and 1 N at 1.33 to 1.38 Å (C–C–N 118 to 122°)", "O1": "1 Cl at 1.47 Å and 1 Cu at 2.42 Å (Cl–O–Cu 132°)", "O2, O3 and O4": "1 Cl at 1.44 to 1.45 Å", "N1": "2 C at 1.33 and 1.36 Å (119° apart) and 1 Cu at 2.03 Å", "N2": "1 C at 1.33 Å, 1 N at 1.33 Å (C–N–N 111°) and 1 Cu at 1.98 Å", "N3": "3 C (1 at 1.37, 1 at 1.38 and 1 at 1.40 Å)", "N4": "1 C at 1.33 Å and 1 N at 1.33 Å (C–N–N 106°)", "H1, H2, H3, H4, H5, H6, H7 and H8": "1 C at 1.08 Å", "Cl": "4 O (1 at 1.44, 2 at 1.45 and 1 at 1.47 Å)"}, "lowest_mixture_of_other_formulas": [{"formula": "C3H3O3N3", "space_group": "C2/c", "share_of_atoms": 0.386, "formation_energy_eV_per_atom": -0.711, "structure_is_from": "the Materials Project"}, {"formula": "C", "share_of_atoms": 0.272}, {"formula": "NH4Cl", "space_group": "P-43m", "share_of_atoms": 0.21, "formation_energy_eV_per_atom": -0.706, "structure_is_from": "the Materials Project"}, {"formula": "NH4HCO3", "space_group": "Pccn", "share_of_atoms": 0.088, "formation_energy_eV_per_atom": -0.965, "structure_is_from": "the Materials Project"}, {"formula": "CO2", "space_group": "Pa-3", "share_of_atoms": 0.026, "formation_energy_eV_per_atom": -1.384, "structure_is_from": "the Materials Project"}, {"formula": "Cu", "share_of_atoms": 0.018}], "energy_above_that_mixture_meV_per_atom": 538}, "measured": ["Measured at 153 K: a = 7.380 Å, b = 9.068 Å, c = 9.782 Å, α = 92.54°, β = 108.65° and γ = 103.41° (Klingele et al., Dalton transactions, 2010; COD 7025103). The relaxed volume is 3.3% smaller. In the measured cell, the relaxed fractional coordinates put every atom but H within 0.10 Å of its measured place, and every H within 0.22 Å. A measured place of H is often rough, above all where it was found with X-rays, which hardly see H and put it too near the atom that it is bonded to."], "notes_on_the_results": {"notes": ["DFT reaches this structure both by itself and after a learned potential has taken the relaxation's first steps. No distortion of lower symmetry was looked for, except any that an order of spins or orbitals brings, so the crystal may be unstable against one.", "Through its 2 O and 4 N, Cu shares corners with 2 Cl. Through its 4 O, Cl shares a corner with 1 Cu. That count leaves out C.", "The strongest bonds, judged by their lengths, form separate CuC₂₂O₈N₈H₁₆Cl₂ groups, and the shortest contact between those is O–H at 2.23 Å. Between atoms other than H it is C–O at 3.13 Å.", "The magnetic order is undecided, since the lowest states are too close to rank with confidence. The spins lie 7.3 Å or more apart and hardly couple, so they would be paramagnetic at all but the lowest temperatures.", "The band gap runs from the top of the valence bands at the zone-boundary point k = (0.5, 0, −0.5) in the majority spin to the bottom of the conduction bands at the zone-boundary point k = (0, 0.5, −0.5) in the other. The least direct gap within one spin lies at the zone-boundary point k = (0.5, 0, 0). Here k is in the reciprocal axes of the conventional cell."]}, "run_times": {"relaxation_and_ground_state": ["The learned potential PET-MAD, first guess at the structure, which DFT may not use (57 atoms): 2.1 min on 4 vCPUs (AMD EPYC).", "r²SCAN+rVV10 single point, 16 runs: from 5 s (57 atoms, 12 k-points, light settings) to 46 s (57 atoms, 18 k-points, spin-polarised) on 16 vCPUs, summing to 3.9 min.", "r²SCAN+rVV10 relaxation, 4 runs (spin-polarised): from 29 s (57 atoms, 12 k-points, 10 steps) to 94 s (57 atoms, 80 k-points, 2 steps) on 16 vCPUs, summing to 4.1 min.", "r²SCAN+rVV10 single point with band energies, 2 runs (57 atoms, 80 k-points, spin-polarised): 50 s (bands at 60 k-points) and 56 s (bands at 78 k-points) on 16 vCPUs (AMD EPYC).", "Together these used 2.7 vCPU-hours."]}}